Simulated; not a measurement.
{"formula": "CsGeI3", "space_group": "R3m", "property": "relaxed structure and ground state", "method": {"name": "AM05", "program": "VASP 6.6.1", "in_general": "The crystal is relaxed with density functional theory in VASP, a plane-wave PAW code, using AM05, a GGA functional, with spin. DFT starts from a learned potential's guess (PET-MAD or PET-OMat) where that lies near the starting structure, and from the starting structure too where the guess goes far. A few collinear magnetic orders are tried wherever a moment survives, and the relaxation keeps the starting symmetry unless such an order lowers it. All this is at 0 K, for perfectly ordered crystals, without zero-point energy, spin–orbit coupling, a Hubbard U or long-range dispersion forces. VASP gives the energies, forces and stresses, and our own optimiser moves the atoms and the cell, with the stress corrected for the finite cutoff.", "caveats": ["Spin–orbit coupling, which is left out, may narrow this gap. In our tests on 207 iodides, pooled over methods from PBE and r²SCAN to hybrids and G₀W₀, it took 0.2 eV off the gap in the median, and up to 0.5."]}, "values": {"volume_Å3_per_atom": 43.55, "density_g_per_cm3": 4.47, "formation_energy_eV_per_atom": -0.812, "band_gap_eV": 0.85, "least_direct_gap_eV": 0.85, "magnetic_order": "none"}, "structure": {"cell": {"a": 8.393, "c": 10.707}, "sites": [["Cs", "3a", 0, 0, 0], ["Ge", "3a", 0, 0, 0.471], ["I", "9b", 0.1645, 0.8355, 0.342]], "relaxed_in": "AM05", "starting_structure": "a measured one from the Crystallography Open Database", "before_relaxation": {"space_group": "R3m", "cell": {"a": 8.358, "c": 10.61}, "sites": [["Cs", "3a", 0, 0, 0], ["Ge", "3a", 0, 0, 0.4706], ["I", "9b", 0.1639, 0.8361, 0.3391]]}}, "measured": ["Measured at an unlisted temperature: a = 8.358 Å and c = 10.610 Å (Stoumpos et al., Journal of the American Chemical Society, 2015; COD 4123710). The relaxed volume is 1.8% larger. In the measured cell, the relaxed fractional coordinates put every atom within 0.02 Å of its measured place."], "notes_on_the_results": {"notes": ["Relaxed CsGeI₃: space group R3m, 5 atoms in the primitive cell, 43.55 Å³ per atom, 4.47 g/cm³", "Neighbours: Cs has 12 I (6 at 4.20, 3 at 4.25 and 3 at 4.37 Å) [CsI₁₂ cuboctahedron]. Ge has 6 I (3 at 2.76 and 3 at 3.29 Å). I has 2 Ge at 2.76 and 3.29 Å (168° apart) and 4 Cs (2 at 4.20, 1 at 4.25 and 1 at 4.37 Å).", "DFT ends in this structure from a learned potential's guess, which lay near the starting structure.", "Formation energy: −0.812 eV per atom, from bcc Cs (space group Im-3m), Ge (space group Fd-3m) and solid I₂ (space group Cmce).", "Magnetism: no moments survive from a start with parallel spins.", "Band gap (AM05): 0.85 eV, direct, at the zone-boundary point k = (0, 0, 1.5). Spin–orbit coupling, which is left out, may narrow this gap. In our tests on 207 iodides, pooled over methods from PBE and r²SCAN to hybrids and G₀W₀, it took 0.2 eV off the gap in the median, and up to 0.5. Here k is in the reciprocal axes of the conventional cell."]}, "run_times": {"this_calculation": ["VASP, AM05 single point (5 atoms, 3×3×3 k-mesh, spin-polarised, light settings): 23 s on 16 vCPUs (Intel Xeon).", "The learned potential PET-OMat, finite-difference Hessian to precondition DFT's relaxation, 4 runs (5 atoms): 10 to 11 s each on 4 vCPUs (AMD EPYC), summing to 42 s.", "VASP, AM05 relaxation, 4 runs (5 atoms): from 64 s (54 k-points, 4 steps) to 2.5 min (32 k-points, 10 steps) on 16 vCPUs, summing to 7.0 min.", "VASP, AM05 single point with band energies (5 atoms, 54 k-points, bands at 39 k-points): 31 s on 16 vCPUs (AMD EPYC).", "Together these used 2.2 vCPU-hours."]}}